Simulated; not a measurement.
{"material": "amorphous Hf₂₈La₂₈Al₂₄Ta₂₀ oxide", "family": "amorphous high-κ oxides", "design": {"base": "Hf", "second": "Al", "second_percent": 24, "third": "La", "third_percent": 28, "fourth": "Ta", "fourth_percent": 20, "nitrogen": 0}, "nominal_atomic_percent": {"Al": 8.45, "Hf": 9.86, "La": 9.86, "O": 64.79, "Ta": 7.04}, "method": "One cell of this glass, which learned potentials quenched from the melt and DFT then relaxed. One cell's values scatter about the glass's. Springs kept the hot anions from pairing. So fast a quench leaves more disorder than a real glass has, and the composition may really crystallise or unmix. VASP then calculated the cells in r²SCAN+rVV10 at one k-point, without spin. A cell counts as relaxed if no force is over 0.15 eV/Å. A learned potential proposes how the ions follow a strain or a field, and directions in which it slides are pinned. That can leave one cell's modulus a fifth too high. The moduli are Voigt's averages, an upper bound. Neighbours are counted within 1.32 times the cation's usual distance to its three nearest anions, and their means are over the cations. The mean bond length averages each kind of bond's median. The formation energy is from the elements' crystals and molecules, whose runs had their own cutoff and k-meshes, with no correction. The electrons' responses are plain r²SCAN's. The spectrum is of independent electrons on a finer mesh, with the empty bands raised by HSE06's shift. Tauc's line is fitted where α is 30,000 to 200,000 per cm, and no gap is given where it ends well below the cells' lowest transitions. The index is at 633 nm, from ε∞ in a finite field, with that spectrum's dispersion.", "check_against_measurements": {"summary": "Against measurements on dense films and bulk glasses of oxides and oxynitrides, this method's mean error, and its root-mean-square error in a change, were: density 1% low and 5% (45 cases); Young's modulus 18% low and 21% (29 cases); index 1% high and 3% (34 cases); dielectric constant κ 3% low and 37% (76 cases); Tauc gap 13% low and 23% (31 cases, and 1 with no value). Over amorphous materials of all sorts, they were 1% high and 2% for 50 bond lengths, and 1% high and 13% for 53 coordination numbers. No formation energy or thermal conductivity was compared.", "properties": {"density": {"bar": "met", "least_change_taken_as_resolved": "12%"}, "Young's modulus": {"bar": "missed, with an error in a change of 21% (23% among films), against a bar of 11% and 64% for predicting no change", "least_change_taken_as_resolved": "26%"}, "refractive index": {"bar": "missed, with an error in a change of 4.1% among films, against a bar of 3.5% and 19% for predicting no change", "least_change_taken_as_resolved": "7%"}, "dielectric constant κ": {"bar": "missed, with an error in a change of 37% (45% among films), against a bar of 15% and 90% for predicting no change", "least_change_taken_as_resolved": "57%"}, "Tauc gap": {"bar": "missed, with an error in a change of 23%, against a bar of 9% and 39% for predicting no change", "least_change_taken_as_resolved": "26%"}, "mean bond length": {"bar": "missed, with an error in a change of 2.7% among films, against a bar of 2% and 22% for predicting no change", "least_change_taken_as_resolved": "4%"}, "mean coordination number": {"bar": "missed, with an error in a change of 13% (15% among films), against a bar of 10% and 69% for predicting no change", "least_change_taken_as_resolved": "17%"}}}, "atoms_in_the_cell": {"Al": 9, "Hf": 10, "La": 10, "O": 66, "Ta": 7}, "density_g_per_cm3": 6.704, "youngs_modulus_gpa": 96.162, "mean_coordination": 5.889, "mean_bond_length_angstrom": 2.155, "formation_energy_ev_per_atom": -3.491, "static_dielectric_constant": 17.936, "refractive_index": 1.958, "tauc_gap_ev": 5.201, "bulk_modulus_gpa": 94.957, "shear_modulus_gpa": 36.118, "electronic_dielectric_constant": 3.726, "hse06_gap_between_levels_at_gamma_ev": 4.767, "failures": [], "structure_from_the_learned_potential": {"cubic_cell_side_angstrom": 11.265, "positions_angstrom": {"Al": [[4.894, 8.434, 8.929], [8.237, 11.185, 3.76], [9.84, 9.573, 1.713], [5.179, 6.423, 0.152], [2.071, 2.954, 8.11], [0.23, 7.222, 6.006], [3.368, 2.654, 3.05], [8.437, 1.981, 1.851], [1.04, 8.434, 2.963]], "Hf": [[0.649, 3.41, 1.978], [10.611, 10.3, 5.286], [5.411, 0.104, 3.02], [3.596, 9.188, 1.436], [6.266, 6.723, 6.138], [1.857, 0.187, 3.507], [7.241, 5.902, 9.236], [2.47, 4.882, 10.5], [3.787, 5.082, 7.296], [1.681, 7.618, 8.767]], "La": [[6.693, 10.402, 6.765], [10.561, 4.679, 7.711], [5.684, 2.997, 0.451], [9.857, 2.834, 10.528], [4.07, 5.915, 3.214], [3.511, 8.698, 5.437], [7.179, 8.081, 2.937], [3.874, 0.205, 9.299], [7.143, 10.763, 10.971], [10.209, 6.917, 11.113]], "O": [[5.821, 1.611, 4.75], [10.857, 7.124, 7.925], [7.673, 8.22, 6.052], [6.457, 5.032, 10.847], [10.56, 2.19, 6.737], [5.747, 5.486, 7.805], [5.465, 1.163, 7.577], [3.077, 1.557, 4.459], [7.335, 3.24, 2.554], [4.476, 1.61, 2.075], [4.266, 10.782, 6.028], [0.141, 10.688, 7.088], [1.715, 1.67, 2.208], [10.735, 3.657, 3.965], [6.54, 5.158, 4.822], [10.227, 8.45, 5.941], [4.824, 3.699, 3.424], [5.502, 9.873, 1.572], [9.58, 0.851, 9.078], [3.25, 3.465, 9.31], [3.144, 6.219, 8.946], [5.42, 1.018, 10.689], [8.269, 3.046, 5.273], [5.798, 7.271, 9.91], [8.878, 6.372, 3.408], [5.801, 6.672, 1.806], [2.605, 1.441, 7.401], [1.023, 0.281, 9.715], [8.424, 8.942, 0.939], [2.34, 4.108, 2.888], [3.173, 8.956, 8.835], [4.004, 6.188, 5.743], [0.496, 7.114, 4.125], [9.474, 9.931, 3.403], [5.273, 8.219, 7.199], [8.943, 0.234, 5.478], [10.052, 2.742, 1.453], [5.718, 9.987, 9.208], [8.142, 6.147, 7.299], [3.818, 7.673, 0.273], [4.291, 3.383, 6.366], [5.466, 7.707, 4.431], [0.586, 8.774, 10.263], [0.482, 2.686, 8.844], [1.51, 10.012, 1.89], [7.342, 0.461, 2.187], [1.082, 3.691, 0.085], [9.12, 4.864, 9.681], [6.755, 10.325, 4.246], [0.192, 0.826, 4.554], [2.897, 10.439, 11.23], [1.084, 9.642, 4.366], [1.755, 4.45, 7.271], [2.734, 7.896, 2.871], [7.91, 1.941, 0.137], [8.563, 7.48, 9.448], [10.679, 5.646, 5.701], [3.659, 10.38, 3.363], [11.111, 5.382, 1.949], [10.528, 10.845, 0.671], [1.764, 7.65, 6.726], [3.968, 5.024, 0.492], [0.871, 6.136, 10.09], [9.203, 1.378, 3.337], [10.985, 8.228, 1.754], [8.566, 9.68, 8.023]], "Ta": [[9.902, 2.184, 4.926], [11.133, 0.894, 8.195], [4.238, 1.478, 6.205], [10.496, 5.68, 3.709], [0.945, 10.338, 11.185], [6.545, 3.395, 4.244], [8.999, 7.968, 7.526]]}}, "structure_relaxed_by_dft": {"cubic_cell_side_angstrom": 11.244, "positions_angstrom": {"Al": [[4.872, 8.442, 8.937], [8.215, 11.165, 3.769], [9.831, 9.563, 1.716], [5.142, 6.424, 0.144], [2.031, 2.929, 8.083], [0.221, 7.202, 5.973], [3.353, 2.619, 3.024], [8.433, 1.991, 1.884], [1.049, 8.394, 2.953]], "Hf": [[0.665, 3.417, 1.979], [10.592, 10.278, 5.273], [5.375, 0.078, 3.057], [3.601, 9.135, 1.426], [6.242, 6.722, 6.15], [1.851, 0.168, 3.486], [7.224, 5.876, 9.239], [2.473, 4.875, 10.445], [3.805, 5.014, 7.278], [1.685, 7.607, 8.734]], "La": [[6.691, 10.391, 6.769], [10.542, 4.696, 7.715], [5.688, 3.025, 0.57], [9.846, 2.807, 10.536], [4.082, 5.876, 3.281], [3.509, 8.696, 5.454], [7.153, 8.096, 2.943], [3.883, 0.266, 9.312], [7.137, 10.779, 10.967], [10.205, 6.906, 11.115]], "O": [[5.82, 1.591, 4.695], [10.838, 7.119, 7.893], [7.669, 8.208, 6.027], [6.446, 5.054, 10.885], [10.488, 2.175, 6.752], [5.74, 5.441, 7.805], [5.484, 1.178, 7.549], [3.076, 1.539, 4.443], [7.37, 3.267, 2.587], [4.415, 1.525, 2.061], [4.322, 10.786, 5.953], [0.132, 10.65, 7.087], [1.698, 1.656, 2.191], [10.718, 3.649, 3.955], [6.449, 5.182, 4.781], [10.198, 8.429, 5.913], [4.854, 3.655, 3.252], [5.5, 9.846, 1.583], [9.517, 0.828, 9.114], [3.252, 3.461, 9.233], [3.144, 6.196, 8.894], [5.408, 1.079, 10.7], [8.234, 3.052, 5.255], [5.789, 7.26, 9.885], [8.842, 6.374, 3.352], [5.71, 6.74, 1.805], [2.642, 1.463, 7.351], [1.025, 0.292, 9.683], [8.406, 8.95, 0.939], [2.332, 4.08, 2.943], [3.158, 8.966, 8.779], [3.996, 6.207, 5.783], [0.493, 7.093, 4.117], [9.454, 9.913, 3.404], [5.294, 8.23, 7.215], [8.919, 0.232, 5.479], [10.045, 2.742, 1.478], [5.695, 9.997, 9.227], [8.105, 6.141, 7.293], [3.759, 7.666, 0.172], [4.418, 3.409, 6.198], [5.44, 7.722, 4.457], [0.596, 8.748, 10.237], [0.462, 2.664, 8.827], [1.527, 9.954, 1.878], [7.308, 0.49, 2.221], [1.108, 3.67, 0.081], [9.074, 4.801, 9.647], [6.751, 10.286, 4.254], [0.205, 0.829, 4.567], [2.911, 10.43, 11.222], [1.072, 9.61, 4.345], [1.761, 4.408, 7.209], [2.735, 7.832, 2.842], [7.908, 1.938, 0.178], [8.57, 7.429, 9.442], [10.616, 5.639, 5.683], [3.633, 10.316, 3.365], [11.112, 5.386, 1.929], [10.539, 10.834, 0.693], [1.745, 7.646, 6.699], [3.949, 5.015, 0.481], [0.852, 6.094, 10.02], [9.214, 1.353, 3.337], [10.957, 8.203, 1.762], [8.553, 9.657, 8.035]], "Ta": [[9.887, 2.177, 4.924], [11.059, 0.874, 8.192], [4.251, 1.489, 6.173], [10.457, 5.671, 3.691], [0.966, 10.324, 11.153], [6.513, 3.396, 4.253], [8.985, 7.951, 7.503]]}}, "run_times": ["melt and quench on the learned potential PET-MAD-S 1.6 (with VASP's single points, to correct its pressure), 6 runs (102 to 103 atoms): 7,547 to 12,021 s each on 4 vCPUs (AMD EPYC).", "r²SCAN+rVV10 relaxation in VASP, 6 runs (102 to 103 atoms): 660 to 2,427 s each on 16 vCPUs (AMD EPYC).", "r²SCAN response to a field in VASP, 4 runs (102 to 103 atoms): 1,476 to 4,335 s each on 16 vCPUs (AMD EPYC, Intel Xeon).", "r²SCAN+rVV10 force constants in VASP, 4 runs (102 to 103 atoms): 799 to 3,025 s each on 16 vCPUs (AMD EPYC, Intel Xeon).", "r²SCAN+rVV10 elastic constants in VASP, 6 runs (102 to 103 atoms): 898 to 3,458 s each on 16 vCPUs (AMD EPYC, Intel Xeon).", "HSE06 levels in VASP, 4 runs (102 to 103 atoms): 281 to 578 s each on 16 vCPUs (AMD EPYC).", "r²SCAN optical spectrum in VASP, 4 runs (102 to 103 atoms): 704 to 1,232 s each on 16 vCPUs (AMD EPYC, Intel Xeon)."]}